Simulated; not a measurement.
{"formula": "DyZn3", "space_group": "Pnma", "property": "plasma frequency and Fermi velocity", "method": {"name": "r²SCAN", "program": "Our DFT code and BoltzTraP2 26.3.1", "known_error": "In our tests on 28 metals, its plasma frequencies missed the measured ones by 13% in the median and were mostly too high, most of all in the magnets Fe and FeSn, at 1.7 and 2.6 times the measured."}, "notes": ["BoltzTraP2 interpolated the bands from 2170 irreducible k-points. The sums over the Fermi surface are at 300 K, without spin–orbit coupling. The plasma frequency is Drude's, unscreened. All electrons are taken to have one mean free path λ, which isn't calculated. Correlations that make electrons heavier are left out.", "The remaining notes are on the crystal's structure and ground state.", "Dy is calculated as trivalent, with its 4f electrons held in the core, so their moment and levels are left out. Its PAW file is pslibrary's, regenerated with an added f projector that was set by agreement with VASP."], "values": {"plasma_frequency_eV": 3.74, "rms_fermi_velocity_1e5_m_per_s": 4.8, "resistivity_times_mean_free_path_1e-16_ohm_m2": 17.8, "lowest_plasma_frequency_eV": 3.26, "highest_plasma_frequency_eV": 4.17, "resistivity_times_mean_free_path_along_best_axis_1e-16_ohm_m2": 14.1, "resistivity_times_mean_free_path_along_worst_axis_1e-16_ohm_m2": 24.3}, "structure": {"cell": {"a": 6.628, "b": 4.329, "c": 9.956}, "sites": [["Dy", "4c", 0.2198, 0.25, 0.1606], ["Zn", "4c", 0.0839, 0.25, 0.8534], ["Zn", "4c", 0.2786, 0.25, 0.4558], ["Zn", "4c", 0.4628, 0.25, 0.8944]], "relaxed_in": "r²SCAN", "starting_structure": "a measured one from the Crystallography Open Database"}, "ground_state": {"method": "r²SCAN", "program": "our DFT code", "energy_above_hull_meV_per_atom": 0, "magnetic_order_without_4f_moments": "none"}, "notes_on_the_results": {"notes": ["The plasma frequency is 4.17 eV along b, 3.73 along a and 3.26 along c, with a root mean square of 3.74. On their own k-mesh, these sums have 0.41 states per eV and atom at the Fermi level.", "The resistivity times λ is 14.1 × 10⁻¹⁶ Ω m² along b, 17.7 along a and 24.3 along c, with a harmonic mean of 17.8."]}, "run_times": {"this_property": ["Our DFT code, r²SCAN single point with band energies, 10 runs (16 atoms, 168 k-points): from 11 s (bands at 64 k-points) to 60 s (bands at 1,085 k-points) on 16 vCPUs (AMD EPYC), summing to 5.3 min.", "BoltzTraP2, band interpolation and Boltzmann transport, 5 runs (16 atoms, 8 bands): from 3 s (64 irreducible k-points) to 33 s (2,170 irreducible k-points) on 4 vCPUs (AMD EPYC), summing to 53 s.", "Together these used 89 vCPU-minutes."]}}